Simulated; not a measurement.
{"material": "K₀.₅Ag₀.₅Nb₀.₇₅Sb₀.₂₅O₃/KNb₀.₂₅Sb₀.₇₅O₃ on KTaO₃(001)", "family": "junctions of perovskite oxides", "design": {"substrate": "KTaO3", "face": "001", "first": "K0.5Ag0.5Nb0.75Sb0.25O3", "second": "KNb0.25Sb0.75O3"}, "junction": "K₀.₅Ag₀.₅Nb₀.₇₅Sb₀.₂₅O₃/KNb₀.₂₅Sb₀.₇₅O₃ on KTaO₃(001)", "structure": "perovskite", "substrate": "KTaO₃", "face": "(001)", "method": {"program": "dft", "version": "0.2.0 for most permittivities and relaxations of superlattices", "settings": "PAW at 520 eV. Each layer is relaxed in r²SCAN as a strained bulk crystal. Its band edges are those of a dielectric-dependent hybrid, which is PBE0 with its share of exact exchange set once to the inverse of the layer's electronic permittivity in r²SCAN. r²SCAN adds the shifts from a finer k-mesh and from spin–orbit coupling. The potentials at the atoms of an r²SCAN superlattice line up the two layers, whose middles are held while the interfaces relax, and the barriers are the mean of its two interfaces'."}, "check_against_measurements": {"summary": "The barrier for holes was compared with five measured junctions (Schafranek et al., 2011; Treske et al., 2015; Baniecki et al., 2017; Kim et al., 2019; Hoffmann et al., 2026), which are too few for a verdict. Two of the five are photoemission values that their authors think 0.3 and 0.4 eV too small, and two more junctions were left out since laboratories disagree. Its mean error was 0.58 eV in a value, more than the measured values' mean size of 0.34 eV, and 0.43 eV in a change between two junctions, which beats predicting no change (0.73 eV) only through one of the five. Two barriers calculated as 1.1 eV were measured as 0.16 and 0.30 eV, and one calculated as −0.54 eV as 0.15 eV. HSE06, which hadn't been chosen beforehand, did better on the same five, with 0.37 eV in a value and 0.16 eV in a change. The barrier for electrons did worse than predicting no change, with a mean error of 1.2 eV on six junctions, whose values were derived from valence offsets and gaps, or from tunnelling fits that their authors call underestimates (Kim et al., 2017 and 2019; Cho et al., 2021). Alloys and the gaps are unchecked.", "properties": {"barrier for holes": {"bar": "missed, with too few cases, an error in a change of 0.43 eV, against a bar of 0.35 and 0.73 for predicting no change, and an error in a value of 0.58 eV, against a bar of 0.17", "least_change_taken_as_resolved": "0.75 eV"}}, "failed": {"barrier for electrons": "an error in a change of 0.83 eV, against a bar of 0.13 and 0.27 for predicting no change"}}, "warnings": "An alloy is one small ordered cell, the interfaces are undoped, and the atoms don't vibrate. Whether a layer could be grown, or would relax its strain, separate or take another structure, is untested. Each bulk layer keeps a centre of inversion, so a ferroelectric is calculated unpolarised. The superlattice's free planes can polarise. In five junctions with a titanate, barring their moves in the plane changed the r²SCAN line-up by up to 0.05 eV. Relaxed in the DFT code's r²SCAN, eleven alloys' lattice constants lay from 0.1% below to 0.8% above the interpolated ones, so an alloy's strains can be out by that much. Two B cations in equal amounts are in rock-salt order, whose gap may be far from a random alloy's. The layers share an AO plane at one interface and a BO₂ plane at the other, and the barriers are the mean of the two. Those planes leave no charge even where the cations' valences differ, so any electron gas is left out.", "definitions": "The barrier for electrons is the second layer's conduction edge less the first's, and that for holes is the first's valence edge less the second's. Of the four methods, the last is the result, and the only one that the check against measurements speaks of. The substrate only sets the lattice in the plane. Strain is positive under tension, against a lattice that in an alloy is interpolated linearly between calculated ones.", "barriers_from_the_first_layer_into_the_second_eV": {"r²SCAN": {"electrons": -0.377, "holes": 0.048}, "HSE06": {"electrons": -0.433, "holes": 0.159}, "dielectric-dependent hybrid": {"electrons": -0.34, "holes": 0.434}, "that hybrid with spin–orbit coupling": {"electrons": -0.331, "holes": 0.451}}, "calculated_alignment": "staggered (type II)", "layers": [{"material": "K₀.₅Ag₀.₅Nb₀.₇₅Sb₀.₂₅O₃", "is_an_ordered_model_of_an_alloy": true, "strains_along_the_cell_vectors_in_the_plane_percent": [0.89, 0.89], "principal_strains_in_the_plane_percent": [0.89, 0.89], "strain_along_the_growth_percent": 0.1, "mean_bonds_A": {"Nb–O": 1.991, "Sb–O": 1.988}, "mean_B_O_B_angles_degrees": {"in the plane": 179.4, "across the plane": 179.2}, "electronic_permittivity_r2scan": 5.51, "share_of_exact_exchange": 0.182, "orbitals_of_the_edges_r2scan": {"valence": {"O 2p": 0.818, "Ag 4d": 0.18}, "conduction": {"Nb 4d": 0.987, "Ag 4d": 0.013}}, "gap_eV": {"r²SCAN": 1.888, "HSE06": 2.81, "dielectric-dependent hybrid": 2.977, "that hybrid with spin–orbit coupling": 2.959}, "structure_before_relaxing_A": {"symbols": ["O", "O", "O", "O", "O", "O", "O", "O", "O", "O", "O", "O", "Nb", "Nb", "Nb", "Sb", "K", "Ag", "K", "Ag"], "cell": [[5.643, 0.0, 0.0], [0.0, 5.643, 0.0], [0.0, 0.0, 7.867873]], "positions": [[1.269675, 1.551825, -0.196689], [4.091175, 1.269675, 0.196689], [1.551825, 4.373325, -0.196689], [4.373325, 4.091175, 0.196689], [0.282161, 0.0, 1.966968], [2.539339, 2.8215, 1.966968], [1.269675, 1.551825, 4.130626], [4.091175, 1.269675, 3.737247], [1.551825, 4.373325, 4.130626], [4.373325, 4.091175, 3.737247], [-0.282161, 0.0, 5.900905], [3.103661, 2.8215, 5.900905], [0.0, 0.0, 0.0], [2.8215, 2.8215, 0.0], [0.0, 0.0, 3.933937], [2.8215, 2.8215, 3.933937], [2.8215, 0.0, 1.966968], [0.0, 2.8215, 1.966968], [2.8215, 0.0, 5.900905], [0.0, 2.8215, 5.900905]]}, "structure_after_relaxing_A": {"symbols": ["O", "O", "O", "O", "O", "O", "O", "O", "O", "O", "O", "O", "Nb", "Nb", "Nb", "Sb", "K", "Ag", "K", "Ag"], "cell": [[5.643, 0.0, 0.0], [0.0, 5.643, 0.0], [0.000639, 5.4e-05, 7.91772]], "positions": [[1.412355, 1.410342, 7.910718], [4.232074, 1.411058, 0.010544], [1.411565, 4.231996, 7.907176], [4.231284, 4.232712, 0.007002], [0.010612, -0.003015, 1.979869], [2.805513, 2.823836, 1.981454], [1.409885, 1.414845, 3.966493], [4.234588, 1.415743, 3.947297], [1.40905, 4.227311, 3.970423], [4.233754, 4.228209, 3.951227], [5.633027, 0.003069, 5.937851], [2.838125, 2.819218, 5.936266], [-0.0, -0.0, -0.0], [2.8215, 2.8215, -0.0], [0.000319, 2.7e-05, 3.95886], [2.821819, 2.821527, 3.95886], [2.821227, -2.4e-05, 1.975353], [-0.000129, 2.82147, 1.968415], [2.822411, 7.7e-05, 5.942367], [0.000768, 2.821584, 5.949305]]}}, {"material": "KNb₀.₂₅Sb₀.₇₅O₃", "is_an_ordered_model_of_an_alloy": true, "strains_along_the_cell_vectors_in_the_plane_percent": [0.44, 0.44], "principal_strains_in_the_plane_percent": [0.44, 0.44], "strain_along_the_growth_percent": -0.28, "mean_bonds_A": {"Nb–O": 1.993, "Sb–O": 1.99}, "mean_B_O_B_angles_degrees": {"in the plane": 180.0, "across the plane": 180.0}, "electronic_permittivity_r2scan": 4.37, "share_of_exact_exchange": 0.229, "orbitals_of_the_edges_r2scan": {"valence": {"O 2p": 1.0}, "conduction": {"O 2s": 0.185, "O 2p": 0.271, "Nb 5s": 0.024, "Nb 4d": 0.01, "Sb 5s": 0.491, "K 4s": 0.012}}, "gap_eV": {"r²SCAN": 1.559, "HSE06": 2.536, "dielectric-dependent hybrid": 3.07, "that hybrid with spin–orbit coupling": 3.078}, "structure_before_relaxing_A": {"symbols": ["O", "O", "O", "O", "O", "O", "O", "O", "O", "O", "O", "O", "Nb", "Sb", "Sb", "Sb", "K", "K", "K", "K"], "cell": [[5.643, 0.0, 0.0], [0.0, 5.643, 0.0], [0.0, 0.0, 7.923862]], "positions": [[1.269675, 1.551825, -0.198098], [4.091175, 1.269675, 0.198098], [1.551825, 4.373325, -0.198098], [4.373325, 4.091175, 0.198098], [0.282148, 0.0, 1.980966], [2.539352, 2.8215, 1.980966], [1.269675, 1.551825, 4.160029], [4.091175, 1.269675, 3.763833], [1.551825, 4.373325, 4.160029], [4.373325, 4.091175, 3.763833], [-0.282148, 0.0, 5.942897], [3.103648, 2.8215, 5.942897], [0.0, 0.0, 0.0], [2.8215, 2.8215, 0.0], [0.0, 0.0, 3.961931], [2.8215, 2.8215, 3.961931], [2.8215, 0.0, 1.980966], [0.0, 2.8215, 1.980966], [2.8215, 0.0, 5.942897], [0.0, 2.8215, 5.942897]]}, "structure_after_relaxing_A": {"symbols": ["O", "O", "O", "O", "O", "O", "O", "O", "O", "O", "O", "O", "Nb", "Sb", "Sb", "Sb", "K", "K", "K", "K"], "cell": [[5.643, 0.0, 0.0], [0.0, 5.643, 0.0], [0.000259, -1.8e-05, 7.922843]], "positions": [[1.411687, 1.411395, 7.922444], [4.231593, 1.411431, 0.000548], [1.411666, 4.23155, 7.922295], [4.231572, 4.231587, 0.000398], [0.000769, -9.5e-05, 1.985641], [2.82062, 2.821635, 1.985004], [1.411058, 1.412355, 3.961985], [4.230752, 1.410905, 3.960662], [1.412507, 4.232077, 3.96218], [4.2322, 4.230627, 3.960857], [5.642489, 7.7e-05, 5.937201], [2.822639, 2.821347, 5.937838], [0.0, 0.0, 0.0], [2.8215, 2.8215, 0.0], [0.000129, -9e-06, 3.961421], [2.821629, 2.821491, 3.961421], [2.821572, 5e-06, 1.988255], [4.8e-05, 2.821511, 1.988272], [2.821686, -2.4e-05, 5.934588], [0.000211, 2.821471, 5.93457]]}}], "superlattice": {"thicknesses_A": {"K₀.₅Ag₀.₅Nb₀.₇₅Sb₀.₂₅O₃": 21.8, "KNb₀.₂₅Sb₀.₇₅O₃": 25.7}, "atoms_held": [1, 3, 6, 8, 11, 14, 17, 20, 23, 26, 29, 31, 34, 36, 39, 42, 45, 48, 51, 53, 56, 59, 63, 66, 70, 73, 76, 79, 82, 85, 89, 92, 95, 98, 102, 105, 108, 111, 115, 118], "structure_before_relaxing_A": {"symbols": ["O", "O", "O", "O", "O", "O", "O", "O", "O", "O", "O", "O", "O", "O", "O", "O", "O", "O", "O", "O", "O", "O", "O", "O", "O", "O", "O", "O", "O", "O", "O", "O", "O", "Nb", "Nb", "Nb", "Nb", "Nb", "Nb", "Nb", "Nb", "Sb", "Sb", "Sb", "K", "K", "K", "Ag", "Ag", "Ag", "K", "K", "Ag", "Ag", "Ag", "O", "O", "O", "O", "O", "O", "O", "O", "O", "O", "O", "O", "O", "O", "O", "O", "O", "O", "O", "O", "O", "O", "O", "O", "O", "O", "O", "O", "O", "O", "O", "O", "O", "O", "O", "O", "O", "O", "O", "Nb", "Nb", "Nb", "Sb", "Sb", "Sb", "Sb", "Sb", "Sb", "Sb", "Sb", "Sb", "Sb", "K", "K", "K", "K", "K", "K", "K", "K", "K", "K", "K", "K", "K"], "cell": [[5.643, 0.0, 0.0], [0.0, 5.643, 0.0], [0.002599, 9e-05, 47.52297]], "positions": [[1.414315, 1.410378, 47.515968], [1.412355, 1.410342, 7.910718], [1.412994, 1.410396, 15.828438], [4.232713, 1.411112, 7.928264], [4.233352, 1.411166, 15.845984], [1.413525, 4.232032, 47.512426], [1.411565, 4.231996, 7.907176], [1.412204, 4.23205, 15.824896], [4.231923, 4.232766, 7.924722], [4.232562, 4.23282, 15.842442], [0.010612, 5.639985, 1.979869], [0.011251, 5.640039, 9.897589], [0.01189, 5.640093, 17.815309], [2.805513, 2.823836, 1.981454], [2.806152, 2.82389, 9.899174], [2.806791, 2.823944, 17.816894], [1.409885, 1.414845, 3.966493], [1.410524, 1.414899, 11.884213], [1.411163, 1.414953, 19.801933], [4.234588, 1.415743, 3.947297], [4.235227, 1.415797, 11.865017], [4.235866, 1.415851, 19.782737], [1.40905, 4.227311, 3.970423], [1.409689, 4.227365, 11.888143], [1.410328, 4.227419, 19.805863], [4.233754, 4.228209, 3.951227], [4.234393, 4.228263, 11.868947], [4.235032, 4.228317, 19.786667], [5.633027, 0.003069, 5.937851], [5.633666, 0.003123, 13.855571], [2.838125, 2.819218, 5.936266], [2.838764, 2.819272, 13.853986], [2.839403, 2.819326, 21.771706], [0.0, 0.0, 0.0], [0.000639, 5.4e-05, 7.91772], [0.001278, 0.000108, 15.83544], [2.822139, 2.821554, 7.91772], [2.822778, 2.821608, 15.83544], [0.000319, 2.7e-05, 3.95886], [0.000958, 8.1e-05, 11.87658], [0.001597, 0.000135, 19.7943], [2.821819, 2.821527, 3.95886], [2.822458, 2.821581, 11.87658], [2.823097, 2.821635, 19.7943], [2.821227, 5.642976, 1.975353], [2.821866, 3e-05, 9.893073], [2.822505, 8.4e-05, 17.810793], [5.642871, 2.82147, 1.968415], [5.64351, 2.821524, 9.886135], [0.001149, 2.821578, 17.803855], [2.822411, 7.7e-05, 5.942367], [2.82305, 0.000131, 13.860087], [0.000768, 2.821584, 5.949305], [0.001407, 2.821638, 13.867025], [0.002046, 2.821692, 21.784745], [1.41325, 1.411557, 23.754042], [1.413509, 1.411539, 31.676885], [1.413768, 1.411521, 39.599728], [4.233415, 1.411575, 23.754989], [4.233674, 1.411557, 31.677832], [4.233933, 1.411539, 39.600675], [4.231593, 1.411431, 0.000548], [1.413229, 4.231712, 23.753893], [1.413488, 4.231694, 31.676736], [1.413747, 4.231676, 39.599579], [4.233394, 4.231731, 23.754839], [4.233653, 4.231713, 31.677682], [4.233912, 4.231695, 39.600525], [4.231572, 4.231587, 0.000398], [0.002591, 4.9e-05, 25.740082], [0.00285, 5.643031, 33.662925], [0.003109, 5.643013, 41.585768], [2.822442, 2.821779, 25.739445], [2.822701, 2.821761, 33.662288], [2.82296, 2.821743, 41.585131], [1.41288, 1.412499, 27.716426], [1.413139, 1.412481, 35.639269], [1.413398, 1.412463, 43.562112], [4.232574, 1.411049, 27.715103], [4.232833, 1.411031, 35.637946], [4.233092, 1.411013, 43.560789], [1.414329, 4.232221, 27.716621], [1.414588, 4.232203, 35.639464], [1.414847, 4.232185, 43.562307], [4.234022, 4.230771, 27.715298], [4.234281, 4.230753, 35.638141], [4.23454, 4.230735, 43.560984], [5.644052, 0.000239, 21.768799], [5.644311, 0.000221, 29.691642], [5.64457, 0.000203, 37.614485], [5.644829, 0.000185, 45.537328], [2.824461, 2.821491, 29.692279], [2.82472, 2.821473, 37.615122], [2.824979, 2.821455, 45.537965], [0.001822, 0.000144, 23.754441], [0.002081, 0.000126, 31.677284], [0.00234, 0.000108, 39.600127], [2.823322, 2.821644, 23.754441], [2.823581, 2.821626, 31.677284], [2.82384, 2.821608, 39.600127], [2.8215, 2.8215, 0.0], [0.001951, 0.000135, 27.715862], [0.00221, 0.000117, 35.638705], [0.002469, 9.9e-05, 43.561548], [2.823451, 2.821635, 27.715862], [2.82371, 2.821617, 35.638705], [2.823969, 2.821599, 43.561548], [2.823394, 0.000149, 25.742696], [2.823653, 0.000131, 33.665539], [2.823912, 0.000113, 41.588382], [0.00187, 2.821655, 25.742713], [0.002129, 2.821637, 33.665556], [0.002388, 2.821619, 41.588399], [2.823249, 0.000138, 21.766186], [2.823508, 0.00012, 29.689029], [2.823767, 0.000102, 37.611872], [2.824026, 5.643084, 45.534715], [0.002033, 2.821615, 29.689011], [0.002292, 2.821597, 37.611854], [0.002551, 2.821579, 45.534697]]}, "structure_after_relaxing_A": {"symbols": ["O", "O", "O", "O", "O", "O", "O", "O", "O", "O", "O", "O", "O", "O", "O", "O", "O", "O", "O", "O", "O", "O", "O", "O", "O", "O", "O", "O", "O", "O", "O", "O", "O", "Nb", "Nb", "Nb", "Nb", "Nb", "Nb", "Nb", "Nb", "Sb", "Sb", "Sb", "K", "K", "K", "Ag", "Ag", "Ag", "K", "K", "Ag", "Ag", "Ag", "O", "O", "O", "O", "O", "O", "O", "O", "O", "O", "O", "O", "O", "O", "O", "O", "O", "O", "O", "O", "O", "O", "O", "O", "O", "O", "O", "O", "O", "O", "O", "O", "O", "O", "O", "O", "O", "O", "O", "Nb", "Nb", "Nb", "Sb", "Sb", "Sb", "Sb", "Sb", "Sb", "Sb", "Sb", "Sb", "Sb", "K", "K", "K", "K", "K", "K", "K", "K", "K", "K", "K", "K", "K"], "cell": [[5.643, 0.0, 0.0], [0.0, 5.643, 0.0], [0.002599, 9e-05, 47.52297]], "positions": [[1.4146, 1.413203, 47.530441], [1.412355, 1.410342, 7.910718], [1.412499, 1.410593, 15.828217], [4.232713, 1.411112, 7.928264], [4.233464, 1.410928, 15.845927], [1.414712, 4.230323, 47.529604], [1.411565, 4.231996, 7.907176], [1.412295, 4.232472, 15.825511], [4.231923, 4.232766, 7.924722], [4.232854, 4.232937, 15.843308], [0.009873, 5.642135, 1.974943], [0.011251, 5.640039, 9.897589], [0.012316, 5.641304, 17.816891], [2.794624, 2.822874, 1.986025], [2.806152, 2.82389, 9.899174], [2.806047, 2.82335, 17.818101], [1.410023, 1.414408, 3.973215], [1.410524, 1.414899, 11.884213], [1.410681, 1.415244, 19.80093], [4.234922, 1.415599, 3.951305], [4.235227, 1.415797, 11.865017], [4.235764, 1.41473, 19.778845], [1.409665, 4.228485, 3.975267], [1.409689, 4.227365, 11.888143], [1.410622, 4.227416, 19.802163], [4.234627, 4.227962, 3.953311], [4.234393, 4.228263, 11.868947], [4.235046, 4.228711, 19.779855], [5.632605, 0.002226, 5.936782], [5.633666, 0.003123, 13.855571], [2.838827, 2.819814, 5.935944], [2.838764, 2.819272, 13.853986], [2.851925, 2.820985, 21.768318], [0.002389, -2.9e-05, 0.010914], [0.000639, 5.4e-05, 7.91772], [0.001155, 0.000165, 15.834721], [2.822139, 2.821554, 7.91772], [2.8227, 2.82209, 15.837779], [0.001064, 0.000271, 3.960847], [0.000958, 8.1e-05, 11.87658], [0.001037, -0.000472, 19.792468], [2.822176, 2.821694, 3.955683], [2.822458, 2.821581, 11.87658], [2.823284, 2.822076, 19.799046], [2.821426, 5.643114, 1.980662], [2.821866, 3e-05, 9.893073], [2.82203, 0.000609, 17.809812], [5.644436, 2.820123, 1.983235], [5.64351, 2.821524, 9.886135], [0.003316, 2.81462, 17.807162], [2.822978, 0.000323, 5.943974], [2.82305, 0.000131, 13.860087], [-4.9e-05, 2.821797, 5.947924], [0.001407, 2.821638, 13.867025], [0.001293, 2.815816, 21.77142], [1.413341, 1.414463, 23.732972], [1.413509, 1.411539, 31.676885], [1.413701, 1.411308, 39.600316], [4.233321, 1.412656, 23.747312], [4.233674, 1.411557, 31.677832], [4.234139, 1.411487, 39.601568], [4.232217, 1.415028, 0.02164], [1.413213, 4.227793, 23.732533], [1.413488, 4.231694, 31.676736], [1.413536, 4.231696, 39.600211], [4.233175, 4.22988, 23.746981], [4.233653, 4.231713, 31.677682], [4.233977, 4.231892, 39.601438], [4.232049, 4.228366, 0.020871], [0.006359, -0.000631, 25.741982], [0.00285, 5.643031, 33.662925], [0.00384, 5.64299, 41.588561], [2.818097, 2.821238, 25.731467], [2.822701, 2.821761, 33.662288], [2.822054, 2.821733, 41.585655], [1.414148, 1.413221, 27.714964], [1.413139, 1.412481, 35.639269], [1.414026, 1.414197, 43.566924], [4.231433, 1.411763, 27.710709], [4.232833, 1.411031, 35.637946], [4.231506, 1.411571, 43.5623], [1.415542, 4.230765, 27.715081], [1.414588, 4.232203, 35.639464], [1.416613, 4.231674, 43.5672], [4.233021, 4.229384, 27.710835], [4.234281, 4.230753, 35.638141], [4.234115, 4.229009, 43.562615], [5.635261, -0.000182, 21.778984], [5.643861, 5.9e-05, 29.689194], [5.64457, 0.000203, 37.614485], [5.640983, 0.000349, 45.535318], [2.825289, 2.821434, 29.692187], [2.82472, 2.821473, 37.615122], [2.829751, 2.821221, 45.546008], [-0.000153, -0.000404, 23.743176], [0.002081, 0.000126, 31.677284], [0.002461, 0.000103, 39.600743], [2.823889, 2.821499, 23.747744], [2.823581, 2.821626, 31.677284], [2.823835, 2.821601, 39.600913], [2.821578, 2.821707, 0.006814], [0.002335, -0.000268, 27.713142], [0.00221, 0.000117, 35.638705], [0.002283, 9.9e-05, 43.564533], [2.823283, 2.821349, 27.714739], [2.82371, 2.821617, 35.638705], [2.824308, 2.821599, 43.563146], [2.822888, 0.000573, 25.742345], [2.823653, 0.000131, 33.665539], [2.823947, 8.8e-05, 41.590309], [0.002247, 2.820883, 25.734942], [0.002129, 2.821637, 33.665556], [0.002412, 2.821578, 41.59085], [2.823873, 0.000694, 21.773587], [2.823775, -4.3e-05, 29.687616], [2.823767, 0.000102, 37.611872], [2.825076, 5.643421, 45.535213], [0.001959, 2.821345, 29.687058], [0.002292, 2.821597, 37.611854], [0.002256, 2.821552, 45.542646]]}}, "run_times": ["r²SCAN relaxation of a strained layer in the DFT code, 4 runs (20 atoms): 46 to 114 s each on 16 vCPUs (AMD EPYC, Intel Xeon).", "r²SCAN bands and permittivity of a strained layer in the DFT code, 2 runs (20 atoms): 94 to 98 s each on 16 vCPUs (AMD EPYC).", "r²SCAN, HSE06, dielectric-dependent hybrid and spin–orbit levels of a strained layer in the DFT code, 2 runs (20 atoms): 210 to 326 s each on 16 vCPUs (AMD EPYC, Intel Xeon).", "r²SCAN relaxation of the superlattice (120 atoms): 210 s on 16 vCPUs (AMD EPYC)."]}